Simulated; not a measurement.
{"formula": "EuNi2P4", "space_group": "Fddd", "property": "surface energy and work function", "of": {"face": "(0 0 1)", "terminations": ["half a plane of Eu, with 2 P at 1.06 Å beneath it as cut", "half a plane of Eu, with 2 P at 1.06 Å beneath it as cut"]}, "method": {"name": "r²SCAN on a slab", "program": "dft", "known_error": "In our r²SCAN tests on four faces of Fe and Ni, work functions were 0.25 to 1.0 eV too low, and Fe's mean surface energy matched measurement; other magnets' are untested."}, "notes": ["The slab was started in the crystal's magnetic order, and no other was tried at the face.", "The surface stress is rough: in our test on one face of a metal, it went from 0.8 to 1.9 N/m with the mesh and the thickness.", "The moments are sizes, for each element's outermost atoms, however deep those lie. Each is within a sphere whose radius is about 0.4 of its atom's shortest bond, so a change in that bond at the face changes the value by that alone.", "The cut leaves half of one plane on each side, and a face that ends in a whole plane can have very different values.", "The cut breaks 16.6 Eu–P (3.08 Å), 8.3 Eu–Ni (3.45 Å) and 8.3 P–P (2.21 Å) bonds per nm², for the two new faces together.", "The slab's two sides end in the same planes, but their atoms may lie differently, so its energy and stress are their means, and any pair of numbers has one for each.", "The slab is bare and stoichiometric. A learned potential (PET-OMat) chose its cut and starting positions, from which r²SCAN relaxed it, with its middle held. A reconstruction may have been missed, and no other thickness was tried.", "The remaining notes are on the crystal's structure and ground state.", "r²SCAN puts Eu's filled 4f levels too high, which narrows the gap of a compound of divalent Eu or closes it, and its volume can be 5% too small.", "r²SCAN can choose the wrong magnetic order in a metal."], "caution": "The crystal's structure or ground state is in some doubt; see the notes after the results.", "structure": {"origin_choice": 2, "cell": {"a": 5.163, "b": 9.336, "c": 18.961}, "sites": [["Eu", "8a", 0.125, 0.125, 0.125], ["Ni", "16g", 0.125, 0.125, 0.5042], ["P", "32h", 0.064, 0.317, 0.569]], "relaxed_in": "r²SCAN", "starting_structure": "a calculated one from the Open Quantum Materials Database", "slab": {"atoms": 56, "thickness_A": 19.0, "surface_cell": {"a": 5.33, "b": 9.04, "gamma": 92.1}}}, "values": {"mean_surface_energy_J_per_m2": 0.92, "work_function_eV": [3.34, 3.42], "mean_tensile_surface_stress_averaged_over_directions_N_per_m": -1.4, "outer_atoms_move_out_from_slab_middle_A": [{"Eu": -0.6}, {"Eu": -0.66}], "moment_within_spheres_of_topmost_atoms_μB": [{"Eu": 6.76}, {"Eu": 6.78}], "their_moment_within_spheres_in_the_crystal_μB": [{"Eu": 6.74}, {"Eu": 6.74}]}, "ground_state": {"method": "r²SCAN", "program": "dft", "energy_above_hull_meV_per_atom": 0, "magnetic_order": "antiferromagnetic", "kind_of_order_is_decided_in_this_method": false}, "notes_on_the_results": {"notes": ["Another cut of this face gives 0.97 J/m², as the mean of its two sides.", "The remaining notes are on the crystal's structure and ground state.", "The magnetic order is undecided, since the lowest states are too close to rank with confidence."]}, "run_times": {"this_property": ["The learned potential PET-OMat, first guess at the structure, which DFT may not use (28 atoms): 9 s on 4 vCPUs (AMD EPYC).", "The learned potential PET-OMat, screening and relaxations of candidate slabs, 5 runs: from 68 s (at most 96 atoms, 1 face) to 2.7 min (at most 96 atoms, 8 faces) on 16 vCPUs, summing to 9.9 min.", "r²SCAN relaxation in a fixed cell, 4 runs (spin-polarised, cell with vacuum, 5 steps): from 4.5 min to 7.7 min (both of those: 56 atoms, 28 k-points) on 16 vCPUs (AMD EPYC), summing to 22 min.", "r²SCAN single point, 7 runs (spin-polarised): from 3.2 min (28 atoms, 462 k-points) to 7.2 min (56 atoms, 66 k-points, cell with vacuum) on 16 vCPUs (AMD EPYC), summing to 38 min.", "Together these used 19 vCPU-hours.", "These runs were for 4 cuts of its faces together."]}}